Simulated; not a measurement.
{"film": "amorphous In–Ga oxide (In:Ga = 1:2)", "defect": "an oxygen vacancy", "method": "Plane-wave PAW DFT in VASP 6.6.1, with the potentials In_d, Ga_d_GW, Zn, O and H, at 450 eV, in a periodic amorphous cell of about 72 metal atoms, made self-consistent at the one k-point (¼, ¼, ¼). Each run begins with a rough one in PBEsol, which in a charged cell gives a BRMIX warning, as it starts from neutral atoms. Every run is a single point at a structure that r²SCAN relaxed in our DFT code, in a cell that a learned potential had quenched. A defect's structure is a minimum from a search about one site. It needn't be the lowest there, nor its charge the stable one. The cell has one defect for about 100 O, and a uniform background cancels any charge. Its O are matched to the perfect film's by the least movement, which also names any vacant site, and a distance from the defect is from the nearest of that site and its H. r²SCAN and LAK are meta-GGAs, and HSE06 is a screened hybrid. A shift is a core electron's binding energy, as XPS sees it, less its element's mean in the perfect cell. An initial-state shift has no hole, and is that of the depth of r²SCAN's 1s level, for the metals too. A shift with the hole comes from the cost in total energy of taking an electron from one atom's O 1s, In 3d, Ga 2p or Zn 2p shell and out of the cell, while the valence electrons relax, without spin, and the atoms and the other core electrons are held. That cost less the 1s level's depth is set against its mean over eight O, or two atoms of that metal, drawn at random from the perfect cell, and the difference is added to the initial-state shift. A defect's cell is aligned with the perfect one on the levels of the half of the atoms that lie furthest from the defect. The atoms described are any hydroxyl's O, the nearest metal to any H on metal and, where electrons are trapped, the nearby metal or pair of metals whose spheres gain most s electrons in r²SCAN. Beside an H, those must also match the metals that hold the electrons in our DFT code. If that leaves no O or no metal, the most changed one is added, which is that within 4 Å whose 1s level the defect moves most, up or down. In, Ga and Zn count as bonded to O within 2.65, 2.35 and 2.5 Å, and to H within 2.45, 2.2 and 2.25, and H to O within 1.3.", "film's_making": "The film is modelled by 8 cubic, periodic and stoichiometric cells of 180 atoms, with no surface and no hydrogen of their own. A learned potential cooled each from a melt, at 10 K/ps from 1,900 to 700 K, at no pressure. r²SCAN relaxed the cells to zero pressure, though a cube keeps a shear stress of about 1 GPa, and aged them: it put a vacancy (neutral, and +2) or a proton at each O, or a hydride beside each metal atom, relaxed, undid that and relaxed again, and kept any form that was over 0.04 eV lower with no O–O or metal–metal bond. A wider search can still find lower ones. A sputtered or ALD film isn't made so, and its structure may differ.", "known_errors": "An initial-state shift can have the wrong sign beside a defect: in our first 450 or so defects, r²SCAN's hole added 0.4 to 1.0 eV at a hydroxyl, and took 0.3 to 1.0 eV from a metal with trapped electrons, 0.2 ± 0.1 from a hydride's metal and 0.1 ± 0.2 from an O beside a vacancy. Beside a charged defect that was alone, with no free carriers, the shifts would be roughly 0.2 eV higher for each positive charge and lower for each negative one, which can be 100% of them, and that isn't added. The few drawn atoms leave the zero of the shifts with a hole unsure by about 0.04 eV, or 8% of a shift of 0.5 eV. In five defects' cells, a cutoff of 600 eV or four k-points moved r²SCAN's shifts by at most 0.01 eV, or 2% of their mean size. Between gases, such shifts were within about 5% of those of PySCF with all electrons, though each metal had only two or three gases. No larger cell was tried, and no second code has repeated a film.", "lab_check": "Against hydroxyls' measured O 1s shifts in eight crystalline hydroxides and oxyhydroxides, r²SCAN's were 14% (0.16 eV) off on average, mostly too small, which passes our bar of 25%. LAK's and HSE06's were 12% off. In amorphous InGaZnO₄, ZnGa₂O₄ and ZnAl₂O₄, seven separations of O 1s from a metal's line, less the same in that metal's own oxide, were 92% (0.23 eV) off in r²SCAN, which misses that bar, though the sources themselves scatter by 0.1 to 0.3 eV. The shifts of metal–metal bonds in GaSe and InSe had the right sign and were 33% too small, but are too few for a test. No shift at a vacancy or a hydride was checked.", "series": "XPS shifts: oxygen vacancies in amorphous In–Ga oxide (In:Ga = 1:2)", "cell": {"name": "cell 5, site 92", "atoms_with_no_defect": "In24 Ga48 O108", "side_Å": 13.04, "film's_density_g/cm³": 5.82}, "charge": "+2", "metals_about_the_vacant_site_in_the_perfect_film": "In2Ga", "atoms_within_4_Å_of_the_defect_or_described_below,_by_their_numbers_in_this_cell,_xyz_in_Å": "the vacant site: 0.00 0.00 0.00; Ga 24: 1.43 0.67 -1.40; O 105: 0.22 -0.70 -2.04; In 21: 1.10 -1.52 1.14; O 135: 0.93 2.11 -0.34; O 168: 2.35 -0.26 -0.01; In 15: -1.09 2.13 0.25; O 86: -2.71 0.75 0.42; Ga 33: -0.55 -2.30 -1.62; O 114: 0.53 -2.91 -0.28; O 148: -0.96 -2.10 1.89; O 120: -0.43 2.10 2.27; O 151: 1.41 -0.23 2.78; O 99: -2.25 -2.10 -0.88; O 130: -1.86 2.18 -1.70; Ga 26: 1.21 1.54 2.76; O 91: 0.45 1.57 -3.01; Ga 51: -2.41 -2.65 0.85; Ga 59: -3.28 1.03 -1.37; Ga 30: -0.13 -0.04 -3.85; O 85: 2.75 2.17 1.81; O 122: 2.96 1.02 -2.44", "atoms": [{"line": "O 1s of atom 105", "is": "the most changed O within 4 Å", "neighbours_(and_how_many_O_each_metal_has)": "Ga at 1.82 Å (4 O), Ga at 1.94 Å (5 O), Ga at 1.96 Å (5 O)", "from_the_defect_Å": 2.17, "in_the_perfect_film": "Ga at 1.82 Å (4 O), Ga at 1.93 Å (5 O), Ga at 2.01 Å (5 O)", "moved_from_there_Å": 0.56, "initial-state_shift_in_r²SCAN_eV": 0.1, "of_which_the_change_from_the_perfect_film_eV": 0.38, "shift_with_the_hole_eV": {"r²SCAN": 0.3, "LAK": 0.3, "HSE06": 0.28}}, {"line": "In 3d of atom 21", "is": "the most changed metal within 4 Å", "neighbours": "O at 2.07, 2.08, 2.11, 2.12 and 2.26 Å; nearest metal Ga at 3.02 Å", "from_the_defect_Å": 2.19, "in_the_perfect_film": "O at 2.07, 2.08, 2.09, 2.15 and 2.15 Å; nearest metal Ga at 3.09 Å", "moved_from_there_Å": 0.32, "initial-state_shift_in_r²SCAN_eV": -0.07, "of_which_the_change_from_the_perfect_film_eV": 0.39, "shift_with_the_hole_eV": {"r²SCAN": -0.05, "LAK": -0.06, "HSE06": -0.05}}], "other_atoms_within_4_Å": {"columns": "the atom (and its neighbours), its distance from the defect in Å, its initial-state shift in r²SCAN, and the change in that from the perfect film, in eV", "rows": ["Ga 24 (5 O) 2.11 -0.37 -0.09", "O 135 (In2Ga) 2.33 -0.49 0.24", "O 168 (In2Ga, was InGa2) 2.37 -0.34 -0.16", "In 15 (5 O, was 6 O) 2.40 -0.33 0.38", "O 86 (InGa2) 2.84 0.01 0.35", "Ga 33 (4 O) 2.86 -0.10 0.11", "O 114 (InGa2) 2.97 0.03 0.20", "O 148 (InGa2) 2.98 0.29 0.13", "O 120 (In2Ga) 3.12 0.02 -0.04", "O 151 (InGa2) 3.13 -0.12 0.06", "O 99 (Ga3) 3.21 0.19 -0.04", "O 130 (InGa2) 3.33 -0.52 0.06", "Ga 26 (4 O) 3.39 -0.34 -0.05", "O 91 (InGa3) 3.43 -0.24 -0.35", "Ga 51 (4 O) 3.68 0.02 0.04", "Ga 59 (4 O) 3.70 -0.20 -0.09", "Ga 30 (5 O) 3.85 -0.07 0.09", "O 85 (In3Ga) 3.94 0.31 -0.13", "O 122 (InGa2) 3.97 -0.09 0.07"]}, "initial-state_shifts_in_r²SCAN_of_the_cell's_107_O": {"mean_change_from_the_perfect_film_of_the_13_within_4_Å_eV": 0.06, "greatest_eV": {"here": 0.87, "at_the_same_sites_in_the_perfect_film": 0.81}, "number_over_+0.8_eV": {"here": 2, "at_the_same_sites_in_the_perfect_film": 2}}, "rough_addition_to_the_shifts_beside_the_defect_if_it_were_alone,_with_no_background_or_free_carriers,_as_a_point_charge_in_the_film's_calculated_static_permittivity_eV": 0.4, "mean_seconds_for_one_hole_on_16_vCPUs,_with_the_last_two_starting_from_r²SCAN's_orbitals": {"the start in PBEsol": 220, "r²SCAN": 362, "LAK": 496, "HSE06": 2522}, "run_times": ["r²SCAN ground state, with core levels and field gradients, in VASP, 2 runs (179 to 180 atoms): 662 to 714 s each on 16 vCPUs (AMD EPYC, Intel Xeon).", "single points with a core hole in r²SCAN, then LAK, then HSE06, in VASP, 2 runs (179 atoms): 3,413 to 3,789 s each on 16 vCPUs (AMD EPYC).", "LAK ground state, with core levels and field gradients, in VASP (179 atoms): 1,057 s on 16 vCPUs (AMD EPYC).", "HSE06 ground state, with core levels and field gradients, in VASP (179 atoms): 3,487 s on 16 vCPUs (AMD EPYC)."]}